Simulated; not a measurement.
{"formula": "Sc3CoGa3Si2", "space_group": "P-62m", "property": "orbital make-up of the electronic states", "method": {"name": "r²SCAN, with Löwdin's projections of the states", "program": "our DFT code", "known_error": "In our tests on 61 crystals, our DFT code and VASP agreed within 0.05 eV on a centre and 1 point on a share nine times in ten, but another choice of orbitals often changes a share by 10 to 60% of itself, and typically moves a centre by 0.1 eV, or by 0.3 for an early metal's d and 0.7 for a metal's p."}, "notes": ["Our DFT code projects the states on free atoms' orbitals, made orthogonal by Löwdin's method, and our own script averages over energy, so counts and shares are approximate.", "A shell's centre is the mean energy of the middle 80% of its filled states, over all its element's atoms, and its marks are the means around their 10% and 90% points. Its count includes its share of the bonds, so a formally empty shell has one too.", "Energies are from the Fermi level, and states are counted down to −12 eV, or −17 for Sc 3d, Ga 4s, Ga 4p and Si 3p. A shell may have gaps between its marks, so its centre is a mean and needn't be a level. Weight in a distant band can pull a mark far out, and the centre too.", "Densities of states are of both spins, and are converged to about 5%, except beside narrow peaks and in dips. Those at the Fermi level are averaged over about 0.1 eV, so beside a steep edge they take in its tail.", "The rest of the states lies in shells that aren't named, such as most elements' outer s, or in no orbital, as between the atoms. Most metals' empty p shells aren't projected on, so their neighbours' counts and shares take in part of that weight.", "The d shell of Sc is wide enough to take in part of the neighbours' states, so its weight in the filled states and at the Fermi level can be too high.", "The remaining notes are on the crystal's structure and ground state.", "r²SCAN puts the magnetic metals Cr, Fe and Co too low in energy beside many of their compounds, so one that has been made can seem unstable, most of all where that element is among its competing phases."], "structure": {"cell": {"a": 6.535, "c": 3.937}, "sites": [["Sc", "3f", 0.4033, 0, 0], ["Co", "1a", 0, 0, 0], ["Ga", "3g", 0.761, 0, 0.5], ["Si", "2d", "1/3", "2/3", 0.5]], "relaxed_in": "r²SCAN", "starting_structure": "a calculated one from the Alexandria database"}, "values": {"filled_shells": {"Sc 3d": {"electrons_per_atom": 1.9, "centre_eV": -2.4, "lower_mark_eV": -6.7, "upper_mark_eV": -0.5}, "Co 3d": {"electrons_per_atom": 8.0, "centre_eV": -1.78, "lower_mark_eV": -3.0, "upper_mark_eV": -1.1}, "Ga 4s": {"electrons_per_atom": 1.1, "centre_eV": -7.44, "lower_mark_eV": -10.6, "upper_mark_eV": -2.8}, "Ga 4p": {"electrons_per_atom": 2.4, "centre_eV": -4.06, "lower_mark_eV": -8.9, "upper_mark_eV": -1.3}, "Si 3p": {"electrons_per_atom": 3.1, "centre_eV": -3.47, "lower_mark_eV": -7.3, "upper_mark_eV": -1.4}}, "states_at_the_fermi_level_per_eV_per_atom": 0.26, "mean_states_per_eV_per_atom_in_ranges_from_the_fermi_level": {"−1.5 to 0 eV": 0.48, "−0.3 to 0 eV": 0.23, "0 to 0.3 eV": 0.34, "0 to 1.5 eV": 0.58}, "shares_at_the_fermi_level_percent": {"Sc 3d": 55, "Co 3d": 17, "Ga 4p": 14, "Si 3p": 6, "Ga 4s": 1, "the rest": 6}, "states_at_the_fermi_level_per_eV_per_atom_of_its_element": {"Sc 3d": 0.43, "Co 3d": 0.39, "Ga 4s": 0.011, "Ga 4p": 0.11, "Si 3p": 0.069}}, "ground_state": {"method": "r²SCAN", "program": "our DFT code", "energy_above_hull_meV_per_atom": 23, "magnetic_order": "none"}, "notes_on_the_results": {"notes": ["Within 1.5 eV of the Fermi level the density of states, per eV and atom and averaged over about 0.1 eV, is highest (1.32) at the lower end of that range. Within 1.5 eV of the Fermi level it is lowest (0.22) at −0.65 eV."]}, "run_times": {"this_property": ["Our DFT code, r²SCAN single point with density of states (9 atoms, 441 k-points, 2,448-point k-mesh for the density of states): 15 s on 16 vCPUs (AMD EPYC)."]}}